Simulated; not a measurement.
{"material": "Re(0001) on Hf-ended SrHfO₃(101) (orthorhombic perovskite structure)", "family": "metal films on oxides and halides", "design": {"metal": "Re(0001)", "substrate": "SrHfO3(101):Hf"}, "interface": "Re(0001) on Hf-ended SrHfO₃(101) (orthorhombic perovskite structure)", "metal_structure": "hcp", "model": "A clean film on a clean face, at 0 K. It is strained to a common cell with at least six of its atoms to a layer, and never to a smaller one or a multiple of that, even where the two lattices match, so it usually meets the face at many different sites. The work of adhesion is the work to part them, or twice the metal's surface energy if that is less. The contact angle follows from it by the Young–Dupré equation.", "method": "r²SCAN+rVV10 with PAW at 450 eV, in the DFT code. The learned potential PET-MAD searched for the face's reconstruction and the film's placing, and DFT relaxed the lowest that it found, with the ceramic's lower half held and the film's outer layers rigid. There is no dipole correction. Each material's crystal and surface energy, and an insulator's band edges, were calculated once beforehand, and aren't among this design's timed runs.", "check_against_measurements": {"summary": "The work of adhesion was compared with published wetting, mostly read at second hand (Harding 1970, Ogino 1973, Li 1992, Gladkikh 2015, and others). Nearly all is of liquid drops, whose works were divided by 0.78, the median ratio of the liquids' measured tensions to the calculated surface energies. On 46 pairs, changes were 0.73 J/m² off, against 0.84 for predicting none, but changes of substrate alone were no better than predicting none, and Fe, Co and Ni on silica came out about 1 J/m² too low. So the least change is supported only for a change of metal. A single contact angle, fitted to all pairs, does better, at 0.60. Pairs that reacted in the laboratory were left out, though some are allowed here, such as Ti on MgO. The angle was not scored, and the height and the barrier are unchecked. Three pairs that were found later, on Y₂O₃ and BaTiO₃, were missed by 0.4 to 0.6 J/m², and leave those figures nearly as they are. Only 16 of the listed crystals were compared, so the rest are unchecked, as are films of Sb, Bi and compounds.", "properties": {"work of adhesion": {"bar": "missed, with an error in a change of 0.73 J/m² where at most 0.45 was allowed, and 73% of signs right where 80% were needed", "least_change_taken_as_resolved": "0.8 J/m²"}}, "failed": {"a work of adhesion's change between two substrates": "an error in a change of 0.68 J/m², against a bar of 0.45 and 0.60 for predicting no change"}}, "warnings": ["This face's ending names its highest atoms, or an ionic crystal's highest cation, which needn't make up its whole outer plane."], "work_of_adhesion_J_per_m2": 1.58, "work_to_part_J_per_m2": 1.58, "work_to_part_before_sides_relax_J_per_m2": 2.78, "work_to_part_by_PET_MAD_J_per_m2": 1.2, "given_back_as_sides_relax_J_per_m2": {"film": 0.53, "ceramic": 0.68}, "contact_angle_degrees": 121, "metal_surface_energy_J_per_m2": 3.21, "ceramic_surface_energy_mean_of_both_faces_J_per_m2": 1.5, "first_layer_above_highest_ceramic_atom_angstrom": 1.97, "first_layer_to_nearest_ceramic_atom": {"Re–O": {"least_angstrom": 1.97, "mean_angstrom": 2.85, "film_atoms": 21, "film_atoms_near_the_least": 6, "near_means_within_angstrom": 0.35}, "Re–Hf": {"least_angstrom": 2.83, "mean_angstrom": 3.18, "film_atoms": 21, "film_atoms_near_the_least": 14, "near_means_within_angstrom": 0.35}, "Re–Sr": {"least_angstrom": 4.29, "mean_angstrom": 4.95, "film_atoms": 21, "film_atoms_near_the_least": 4, "near_means_within_angstrom": 0.35}}, "in_the_top_angstrom_of_a_cell_of_the_bare_face": "8 O and 4 Hf", "area_angstrom2": 132.8, "film_principal_strains": [0.0233, -0.0583], "angle_as_laid_between_film_shortest_in_plane_bond_and_face_shortest_repeat_degrees": 0.0, "k_mesh": [3, 2, 1], "electron_barrier_with_HSE06_edges_eV": 2.43, "ceramic_HSE06_gap_on_its_mesh_eV": 5.88, "barrier_range_over_the_middle_atoms_eV": 0.43, "barrier_definition": "The bulk's HSE06 conduction edge, lined up on the electrostatic potential at the slab's middle atoms, less the slab's r²SCAN+rVV10 Fermi level. The range is the span of those atoms' line-ups. That span is between single sites of a thin, relaxed slab, and isn't the mean's error. In 173 test designs the innermost atoms alone moved the mean by at most about 0.25 eV.", "bulk_HSE06_and_r2SCAN_edges_seconds_on_16_CPUs": 79, "crystals": ["SrHfO₃ is indexed in Pnma, with a = 5.781 Å, b = 8.139 Å, c = 5.754 Å, as DFT relaxed it. It started from the Materials Project's entry mp-3378, which PET-MAD relaxed first."], "structure_relaxed_by_PET_MAD": {"cell_angstrom": [[0.0, -8.139, 0.0], [16.313, 0.0, 0.0], [0.0, 0.0, 30.515]], "elements": ["O", "O", "O", "O", "O", "O", "O", "O", "Hf", "Hf", "Hf", "Hf", "Hf", "Hf", "Hf", "Hf", "O", "O", "O", "O", "O", "O", "O", "O", "Sr", "Sr", "Sr", "Sr", "O", "O", "O", "O", "O", "O", "O", "O", "Sr", "Sr", "Sr", "Sr", "O", "O", "O", "O", "O", "O", "O", "O", "Hf", "Hf", "Hf", "Hf", "Hf", "Hf", "Hf", "Hf", "O", "O", "O", "O", "O", "O", "O", "O", "Sr", "Sr", "Sr", "Sr", "O", "O", "O", "O", "O", "O", "O", "O", "Sr", "Sr", "Sr", "Sr", "O", "O", "O", "O", "O", "O", "O", "O", "Hf", "Hf", "Hf", "Hf", "Hf", "Hf", "Hf", "Hf", "O", "O", "O", "O", "O", "O", "O", "O", "Sr", "Sr", "Sr", "Sr", "O", "O", "O", "O", "O", "O", "O", "O", "Sr", "Sr", "Sr", "Sr", "Re", "Re", "Re", "Re", "Re", "Re", "Re", "Re", "Re", "Re", "Re", "Re", "Re", "Re", "Re", "Re", "Re", "Re", "Re", "Re", "Re", "Re", "Re", "Re", "Re", "Re", "Re", "Re", "Re", "Re", "Re", "Re", "Re", "Re", "Re", "Re", "Re", "Re", "Re", "Re", "Re", "Re", "Re", "Re", "Re", "Re", "Re", "Re", "Re", "Re", "Re", "Re", "Re", "Re", "Re", "Re", "Re", "Re", "Re", "Re", "Re", "Re", "Re", "Re", "Re", "Re", "Re", "Re", "Re", "Re", "Re", "Re", "Re", "Re", "Re", "Re", "Re", "Re", "Re", "Re", "Re", "Re", "Re", "Re"], "positions_angstrom": [[10.488, -2.098, 16.424], [1.544, -1.944, 15.972], [12.419, -4.499, 15.935], [3.982, -3.503, 15.966], [12.419, -7.74, 15.957], [3.964, -8.385, 15.876], [14.87, -6.069, 15.983], [5.839, -6.17, 15.898], [10.354, 0.08, 15.754], [1.912, 0.127, 15.565], [14.422, -8.16, 15.638], [6.095, -8.258, 15.753], [14.422, -3.998, 15.64], [6.034, -4.04, 15.84], [10.37, -4.238, 15.743], [1.97, -4.024, 15.629], [14.168, -2.01, 15.236], [6.36, -2.096, 15.277], [8.218, 0.116, 15.814], [0.011, 0.017, 14.945], [8.188, -4.428, 15.878], [0.041, -3.977, 15.012], [10.24, -6.149, 15.139], [2.102, -6.019, 15.135], [12.301, -6.102, 13.714], [4.126, -6.161, 13.672], [-0.062, -6.042, 13.637], [8.025, -6.121, 13.849], [10.377, -3.667, 13.786], [2.378, -3.656, 13.646], [10.402, -0.449, 13.776], [2.398, -0.324, 13.634], [13.991, -7.815, 13.645], [5.967, -7.903, 13.716], [14.026, -4.379, 13.65], [5.929, -4.385, 13.765], [8.298, -2.035, 13.648], [0.168, -2.01, 13.552], [12.388, -2.034, 13.508], [4.246, -2.035, 13.681], [14.5, -2.026, 11.97], [6.403, -2.046, 12.003], [8.203, -4.372, 11.946], [0.049, -4.301, 11.823], [8.211, -7.851, 11.93], [0.047, -7.869, 11.832], [10.56, -6.108, 11.901], [2.388, -6.09, 11.862], [14.33, -0.002, 11.61], [6.18, -0.027, 11.622], [10.227, -0.006, 11.636], [2.092, -0.002, 11.604], [10.22, -4.074, 11.637], [2.101, -4.045, 11.613], [14.328, -4.05, 11.606], [6.174, -4.063, 11.64], [9.893, -2.041, 11.412], [1.796, -2.022, 11.335], [12.256, -0.287, 11.416], [4.15, -0.247, 11.388], [12.253, -3.779, 11.436], [4.152, -3.806, 11.395], [14.102, -6.096, 11.293], [5.955, -6.11, 11.351], [16.295, -6.105, 9.743], [8.139, -6.105, 9.743], [12.169, -6.105, 9.701], [4.013, -6.105, 9.701], [14.565, -3.755, 9.592], [6.409, -3.755, 9.592], [14.565, -0.316, 9.592], [6.409, -0.316, 9.592], [10.022, -7.838, 9.585], [1.866, -7.838, 9.585], [10.022, -4.372, 9.586], [1.866, -4.372, 9.586], [12.403, -2.035, 9.549], [4.247, -2.035, 9.549], [8.297, -2.035, 9.475], [0.141, -2.035, 9.475], [10.555, -2.035, 7.832], [2.399, -2.035, 7.832], [12.292, -4.447, 7.738], [4.136, -4.447, 7.738], [12.293, -7.763, 7.739], [4.136, -7.763, 7.739], [14.728, -6.105, 7.79], [6.572, -6.105, 7.79], [10.256, -8.119, 7.498], [2.1, -8.119, 7.498], [10.256, -4.092, 7.498], [2.1, -4.092, 7.498], [14.327, -0.013, 7.513], [6.171, -0.013, 7.513], [14.327, -4.058, 7.513], [6.171, -4.058, 7.513], [13.905, -2.035, 7.35], [5.749, -2.035, 7.35], [8.219, -0.373, 7.348], [0.062, -0.373, 7.348], [8.219, -3.698, 7.348], [0.062, -3.698, 7.348], [9.945, -6.105, 7.154], [1.788, -6.105, 7.154], [12.31, -6.105, 5.717], [4.154, -6.105, 5.717], [16.077, -6.105, 5.688], [7.92, -6.105, 5.688], [10.437, -3.724, 5.5], [2.281, -3.724, 5.5], [10.438, -0.348, 5.5], [2.281, -0.348, 5.5], [14.201, -7.808, 5.519], [6.045, -7.808, 5.519], [14.201, -4.402, 5.519], [6.045, -4.402, 5.519], [8.526, -2.035, 5.574], [0.37, -2.035, 5.574], [12.217, -2.036, 5.59], [4.061, -2.036, 5.59], [1.242, -15.348, 18.441], [1.199, -9.92, 17.928], [3.644, -8.207, 17.934], [1.19, -12.653, 18.372], [3.706, -11.111, 18.12], [5.888, -9.412, 18.375], [8.193, -7.808, 18.033], [3.531, -13.738, 18.482], [5.963, -12.108, 18.635], [8.188, -10.437, 18.486], [10.515, -9.004, 18.398], [12.758, -7.487, 18.158], [5.88, -14.632, 18.001], [8.293, -13.01, 17.958], [10.577, -11.536, 18.402], [12.967, -10.143, 18.406], [15.278, -8.682, 18.386], [10.431, -14.359, 18.377], [12.765, -12.866, 18.189], [15.246, -11.395, 18.343], [15.229, -14.137, 17.974], [0.42, -8.471, 20.594], [0.458, -11.127, 20.488], [2.736, -9.535, 20.066], [0.394, -13.863, 20.565], [2.788, -12.21, 20.516], [5.024, -10.648, 20.61], [7.407, -9.037, 20.562], [2.757, -15.009, 20.593], [5.096, -13.45, 20.646], [7.489, -11.813, 20.631], [9.769, -10.286, 20.593], [12.095, -8.75, 20.489], [5.061, -7.931, 20.293], [7.423, -14.502, 20.122], [9.742, -13.01, 20.477], [12.112, -11.53, 20.53], [14.41, -9.989, 20.57], [9.694, -7.587, 20.52], [12.088, -14.222, 20.461], [14.4, -12.735, 20.374], [14.397, -7.25, 20.374], [1.211, -15.139, 22.79], [1.211, -9.713, 22.79], [3.541, -8.162, 22.79], [1.211, -12.426, 22.79], [3.541, -10.875, 22.79], [5.872, -9.325, 22.79], [8.202, -7.775, 22.79], [3.541, -13.588, 22.79], [5.872, -12.038, 22.79], [8.202, -10.488, 22.79], [10.532, -8.938, 22.79], [12.863, -7.387, 22.79], [5.872, -14.751, 22.79], [8.202, -13.201, 22.79], [10.532, -11.651, 22.79], [12.863, -10.1, 22.79], [15.193, -8.55, 22.79], [10.532, -14.364, 22.79], [12.863, -12.813, 22.79], [15.193, -11.263, 22.79], [15.193, -13.976, 22.79], [0.434, -8.421, 25.015], [0.434, -11.134, 25.015], [2.764, -9.583, 25.015], [0.434, -13.847, 25.015], [2.764, -12.296, 25.015], [5.095, -10.746, 25.015], [7.425, -9.196, 25.015], [2.764, -15.01, 25.015], [5.095, -13.459, 25.015], [7.425, -11.909, 25.015], [9.756, -10.359, 25.015], [12.086, -8.808, 25.015], [5.095, -8.033, 25.015], [7.425, -14.622, 25.015], [9.756, -13.072, 25.015], [12.086, -11.521, 25.015], [14.416, -9.971, 25.015], [9.756, -7.646, 25.015], [12.086, -14.234, 25.015], [14.416, -12.684, 25.015], [14.416, -7.258, 25.015]]}, "structure_relaxed_by_DFT": {"cell_angstrom": [[0.0, -8.139, 0.0], [16.313, 0.0, 0.0], [0.0, 0.0, 30.515]], "elements": ["O", "O", "O", "O", "O", "O", "O", "O", "Hf", "Hf", "Hf", "Hf", "Hf", "Hf", "Hf", "Hf", "O", "O", "O", "O", "O", "O", "O", "O", "Sr", "Sr", "Sr", "Sr", "O", "O", "O", "O", "O", "O", "O", "O", "Sr", "Sr", "Sr", "Sr", "O", "O", "O", "O", "O", "O", "O", "O", "Hf", "Hf", "Hf", "Hf", "Hf", "Hf", "Hf", "Hf", "O", "O", "O", "O", "O", "O", "O", "O", "Sr", "Sr", "Sr", "Sr", "O", "O", "O", "O", "O", "O", "O", "O", "Sr", "Sr", "Sr", "Sr", "O", "O", "O", "O", "O", "O", "O", "O", "Hf", "Hf", "Hf", "Hf", "Hf", "Hf", "Hf", "Hf", "O", "O", "O", "O", "O", "O", "O", "O", "Sr", "Sr", "Sr", "Sr", "O", "O", "O", "O", "O", "O", "O", "O", "Sr", "Sr", "Sr", "Sr", "Re", "Re", "Re", "Re", "Re", "Re", "Re", "Re", "Re", "Re", "Re", "Re", "Re", "Re", "Re", "Re", "Re", "Re", "Re", "Re", "Re", "Re", "Re", "Re", "Re", "Re", "Re", "Re", "Re", "Re", "Re", "Re", "Re", "Re", "Re", "Re", "Re", "Re", "Re", "Re", "Re", "Re", "Re", "Re", "Re", "Re", "Re", "Re", "Re", "Re", "Re", "Re", "Re", "Re", "Re", "Re", "Re", "Re", "Re", "Re", "Re", "Re", "Re", "Re", "Re", "Re", "Re", "Re", "Re", "Re", "Re", "Re", "Re", "Re", "Re", "Re", "Re", "Re", "Re", "Re", "Re", "Re", "Re", "Re"], "positions_angstrom": [[10.441, -2.072, 16.34], [1.619, -1.956, 15.992], [12.408, -4.426, 15.868], [4.023, -3.759, 15.716], [12.402, -7.752, 15.96], [3.983, -8.365, 15.908], [14.833, -6.059, 16.007], [5.866, -6.222, 15.908], [10.304, 0.046, 15.687], [1.929, 0.121, 15.53], [14.401, -8.185, 15.637], [6.219, -8.294, 15.653], [14.42, -3.962, 15.621], [6.008, -4.062, 15.752], [10.401, -4.173, 15.724], [1.978, -4.06, 15.614], [14.192, -2.004, 15.176], [6.306, -2.125, 15.22], [8.238, -0.029, 15.318], [0.012, 0.003, 14.976], [8.21, -4.399, 15.9], [0.033, -3.976, 15.018], [10.234, -6.136, 15.215], [2.057, -6.041, 15.106], [12.28, -6.117, 13.754], [4.128, -6.118, 13.703], [-0.097, -6.05, 13.645], [8.11, -6.095, 13.779], [10.35, -3.676, 13.758], [2.299, -3.619, 13.628], [10.544, -0.414, 13.725], [2.41, -0.36, 13.628], [14.002, -7.79, 13.651], [5.86, -7.898, 13.684], [14.037, -4.412, 13.646], [6.058, -4.469, 13.733], [8.323, -1.998, 13.626], [0.181, -2.016, 13.543], [12.398, -2.053, 13.485], [4.228, -2.047, 13.646], [14.507, -2.03, 11.97], [6.406, -2.051, 11.998], [8.218, -4.38, 11.862], [0.048, -4.316, 11.81], [8.218, -7.877, 11.937], [0.054, -7.875, 11.837], [10.552, -6.106, 11.909], [2.4, -6.095, 11.868], [14.335, -0.001, 11.609], [6.173, -0.023, 11.616], [10.248, -0.004, 11.623], [2.102, -0.002, 11.597], [10.228, -4.069, 11.617], [2.096, -4.049, 11.614], [14.334, -4.059, 11.602], [6.19, -4.067, 11.625], [9.919, -2.037, 11.399], [1.805, -2.024, 11.318], [12.275, -0.278, 11.378], [4.147, -0.255, 11.351], [12.264, -3.784, 11.426], [4.157, -3.813, 11.437], [14.113, -6.1, 11.284], [5.965, -6.117, 11.323], [16.295, -6.105, 9.743], [8.139, -6.105, 9.743], [12.169, -6.105, 9.701], [4.013, -6.105, 9.701], [14.565, -3.755, 9.592], [6.409, -3.755, 9.592], [14.565, -0.316, 9.592], [6.409, -0.316, 9.592], [10.022, -7.838, 9.585], [1.866, -7.838, 9.585], [10.022, -4.372, 9.586], [1.866, -4.372, 9.586], [12.403, -2.035, 9.549], [4.247, -2.035, 9.549], [8.297, -2.035, 9.475], [0.141, -2.035, 9.475], [10.555, -2.035, 7.832], [2.399, -2.035, 7.832], [12.292, -4.447, 7.738], [4.136, -4.447, 7.738], [12.293, -7.763, 7.739], [4.136, -7.763, 7.739], [14.728, -6.105, 7.79], [6.572, -6.105, 7.79], [10.256, -8.119, 7.498], [2.1, -8.119, 7.498], [10.256, -4.092, 7.498], [2.1, -4.092, 7.498], [14.327, -0.013, 7.513], [6.171, -0.013, 7.513], [14.327, -4.058, 7.513], [6.171, -4.058, 7.513], [13.905, -2.035, 7.35], [5.749, -2.035, 7.35], [8.219, -0.373, 7.348], [0.062, -0.373, 7.348], [8.219, -3.698, 7.348], [0.062, -3.698, 7.348], [9.945, -6.105, 7.154], [1.788, -6.105, 7.154], [12.31, -6.105, 5.717], [4.154, -6.105, 5.717], [16.077, -6.105, 5.688], [7.92, -6.105, 5.688], [10.437, -3.724, 5.5], [2.281, -3.724, 5.5], [10.438, -0.348, 5.5], [2.281, -0.348, 5.5], [14.201, -7.808, 5.519], [6.045, -7.808, 5.519], [14.201, -4.402, 5.519], [6.045, -4.402, 5.519], [8.526, -2.035, 5.574], [0.37, -2.035, 5.574], [12.217, -2.036, 5.59], [4.061, -2.036, 5.59], [1.263, -15.291, 18.466], [1.222, -9.898, 17.912], [3.676, -8.206, 17.943], [1.245, -12.579, 18.419], [3.627, -10.97, 18.385], [5.9, -9.345, 18.463], [8.152, -7.658, 18.358], [3.562, -13.727, 18.511], [5.956, -12.129, 18.608], [8.183, -10.429, 18.514], [10.494, -8.932, 18.446], [12.784, -7.471, 18.204], [5.931, -14.634, 17.963], [8.287, -13.01, 17.89], [10.594, -11.477, 18.426], [12.992, -10.092, 18.453], [15.303, -8.637, 18.443], [10.474, -14.296, 18.425], [12.802, -12.824, 18.293], [15.27, -11.377, 18.402], [15.234, -14.111, 17.948], [0.436, -8.445, 20.56], [0.463, -11.097, 20.503], [2.732, -9.52, 20.309], [0.422, -13.838, 20.55], [2.788, -12.223, 20.56], [5.074, -10.626, 20.622], [7.432, -9.017, 20.587], [2.777, -15.005, 20.55], [5.121, -13.41, 20.618], [7.49, -11.783, 20.575], [9.796, -10.237, 20.572], [12.109, -8.727, 20.497], [5.078, -7.905, 20.389], [7.438, -14.451, 20.398], [9.773, -12.954, 20.469], [12.12, -11.494, 20.54], [14.411, -9.976, 20.579], [9.759, -7.525, 20.549], [12.112, -14.196, 20.467], [14.428, -12.711, 20.401], [14.422, -7.228, 20.402], [1.223, -15.13, 22.83], [1.223, -9.704, 22.83], [3.554, -8.153, 22.83], [1.223, -12.417, 22.83], [3.554, -10.866, 22.83], [5.884, -9.316, 22.83], [8.214, -7.766, 22.83], [3.554, -13.58, 22.83], [5.884, -12.029, 22.83], [8.214, -10.479, 22.83], [10.545, -8.928, 22.83], [12.875, -7.378, 22.83], [5.884, -14.742, 22.83], [8.214, -13.192, 22.83], [10.545, -11.642, 22.83], [12.875, -10.091, 22.83], [15.206, -8.541, 22.83], [10.545, -14.355, 22.83], [12.875, -12.804, 22.83], [15.206, -11.254, 22.83], [15.206, -13.967, 22.83], [0.447, -8.412, 25.055], [0.447, -11.125, 25.055], [2.777, -9.574, 25.055], [0.447, -13.838, 25.055], [2.777, -12.288, 25.055], [5.107, -10.737, 25.055], [7.438, -9.187, 25.055], [2.777, -15.001, 25.055], [5.107, -13.45, 25.055], [7.438, -11.9, 25.055], [9.768, -10.35, 25.055], [12.098, -8.799, 25.055], [5.107, -8.024, 25.055], [7.438, -14.613, 25.055], [9.768, -13.063, 25.055], [12.098, -11.512, 25.055], [14.429, -9.962, 25.055], [9.768, -7.636, 25.055], [12.098, -14.225, 25.055], [14.429, -12.675, 25.055], [14.429, -7.249, 25.055]]}, "notes_on_the_results": {"warnings": ["The ceramic's top, from which the height is taken, is at its highest O, and 0.30 Å above the bare face's. Of the atoms in its outer 1 Å, 4 of 16 O have risen by 0.13 to 0.50 Å, 2 of 8 Hf have risen by 0.12 to 0.16 Å and 6 of 16 O have sunk by 0.18 to 0.42 Å. The rest have kept their heights within 0.1 Å."]}, "run_times": ["search of a film's placings with PET-MAD (204 atoms): 192 s on 16 vCPUs (AMD EPYC).", "r²SCAN+rVV10 relaxation of a slab, 5 runs (84 to 204 atoms): 100 to 4,733 s each on 16 vCPUs (AMD EPYC, Intel Xeon).", "r²SCAN+rVV10 levels of a slab (204 atoms): 307 s on 16 vCPUs (AMD EPYC)."]}